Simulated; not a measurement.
{"formula": "Ni3TiSn2(PO4)6", "space_group": "R3", "property": "magnetic ground state among collinear orders", "method": {"name": "r²SCAN+U (U = 2.4 eV on Ni and 1.4 eV on Ti)", "program": "dft", "known_error": "On oxides and halides with a U in our tests, it told rightly whether a magnet has a net moment or is an antiferromagnet in 158 of 184, missed measured ordered moments by 0.3 μB on average, and gave an order to 10 of 11 that really have none. Its competing phases and elements may have used any of our builds. Put on one zero, their energies agreed within 0.13 meV per atom in nine of ten, but about one magnetic run in fifty ended in another state."}, "notes": ["The moments are spins alone, and a site's is that within a sphere whose radius is about 0.4 of its atom's shortest bond.", "A label such as Ni1 counts that element's sites, in the structure's order.", "The values with spin–orbit coupling rest on a further run, with no atom moved and the spins started along c. All the others leave it out.", "In our tests on oxides of divalent Mn or Ni, the gap in r²SCAN with a U was mostly too narrow, by up to 1.8 eV."], "caution": "Some of these results are doubtful; see the notes after them.", "structure": {"cell": {"a": 8.617, "c": 20.288}, "sites": [["Ni", "3a", 0, 0, 0], ["Ni", "3a", 0, 0, 0.2044], ["Ni", "3a", 0, 0, 0.4971], ["Ti", "3a", 0, 0, 0.701], ["Sn", "3a", 0, 0, 0.3533], ["Sn", "3a", 0, 0, 0.8531], ["P", "9b", 0.0356, 0.3675, 0.2653], ["P", "9b", 0.038, 0.668, 0.7682], ["O", "9b", 0.003, 0.8347, 0.7763], ["O", "9b", 0.0141, 0.1812, 0.2821], ["O", "9b", 0.0151, 0.1975, 0.6594], ["O", "9b", 0.1251, 0.6682, 0.8317], ["O", "9b", 0.1331, 0.4537, 0.204], ["O", "9b", 0.1365, 0.6834, 0.7061], ["O", "9b", 0.162, 0.4918, 0.5913], ["O", "9b", 0.1614, 0.6704, 0.0908]], "relaxed_in": "r²SCAN+U (U = 2.4 eV on Ni and 1.4 eV on Ti)", "starting_structure": "a calculated one from the Alexandria database"}, "values": {"magnetic_order": "ferrimagnetic", "kind_of_order_is_decided_in_this_method": true, "net_moment_μB_per_formula_unit": 2.0, "magnetisation_T": 0.054, "site_moments_μB": {"Ni1": -1.71, "Ni2": 1.72, "Ni3": 1.72}, "with_spin_orbit": {"sizes_of_spin_moments_μB": {"Ni": 1.71}, "net_spin_moment_μB_per_formula_unit": 2.0}, "without_it_on_the_same_k_points": {"sizes_of_spin_moments_μB": {"Ni": 1.72}, "net_spin_moment_μB_per_formula_unit": 2.0}, "list_of_orders": [{"order": "the ground state's order (spins opposed in all of the Ni1–Ni2 pairs at 4.15 Å, none of the Ni2–Ni3 pairs at 5.04 Å and all of the Ni1–Ni2 pairs at 5.62 Å)", "energy_meV_per_magnetic_atom": -3.4}, {"order": "spins opposed in none of the Ni1–Ni2 pairs at 4.15 Å, all of the Ni2–Ni3 pairs at 5.04 Å and none of the Ni1–Ni2 pairs at 5.62 Å", "energy_meV_per_magnetic_atom": -3.3}, {"order": "spins opposed in all of the Ni1–Ni2 pairs at 4.15 Å, 1/3 of the Ni2–Ni3 pairs at 5.04 Å and 1/3 of the Ni1–Ni2 pairs at 5.62 Å", "energy_meV_per_magnetic_atom": -2.3}, {"order": "parallel spins", "energy_meV_per_magnetic_atom": 0}]}, "ground_state": {"method": "r²SCAN+U", "program": "dft", "energy_above_hull_meV_per_atom": 98}, "notes_on_the_results": {"notes": ["By their coarse meshes of k-points, the list's energies can be several meV off.", "Spins are opposed in all of the Ni1–Ni2 pairs at 4.15 Å and in none of the Ni2–Ni3 pairs at 5.04 Å.", "This is the lowest state found from 17 collinear starts. The list's distances and energies, per Ni, are from rougher runs with fewer k-points, on the structure relaxed from parallel spins. With the full k-points, and relaxed only where that promised a gain, this state lies 3.4 meV per Ni below parallel spins. Relaxing this order promised next to no gain, so its structure is the one to which the parallel start relaxed. The list leaves out further states, from −2.2 up."]}}